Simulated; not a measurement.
{"formula": "VPt3", "space_group": "I4/mmm", "property": "formation and cohesive energy", "units": {"formation energy": "eV per atom", "cohesive energy": "eV per atom"}, "notes": ["The measured volume is a single paper's, mostly at room temperature, and other papers' can differ from it by 1 or 2%.", "These energies are for 0 K, without zero-point motion, and without spin–orbit coupling unless their method names it.", "The starting structure is a measured one from the Crystallography Open Database, with 4 atoms in the primitive cell.", "Each ground state has the lowest of a few collinear magnetic orders, which needn't be the real crystal's.", "A method without structure_from relaxed the crystal itself. Its time sums all of its runs on this crystal, with any search of magnetic orders. A method with structure_from starts from that ground state, whose runs its time leaves out, and so does one with relaxed_again_from, which then relaxes the crystal by its own method. Runs on elements and free atoms, which many crystals share, are mostly left out too. Machines differ, so like runs' times can differ severalfold. K-points are counted before symmetry."], "calculated": {"learned potentials": [{"method": "MACE-MPA-0 (a learned potential that was trained on PBE), at its own relaxed structure and not DFT's", "program": "UPET 0.3.1; MACE 0.3.16; ASE 3.30", "values": {"formation energy": -0.456}, "vCPU_hours": 0.35, "longest_run": "The learned potentials MACE-MPA-0, PET-MAD, PET-OMat and PET-OMATPES, relaxation in each (16 atoms): 37 s on 4 vCPUs (AMD EPYC)", "time_is_shared_with": ["PET-OMATPES", "PET-OMat"]}, {"method": "PET-OMat (a learned potential that was trained on PBE), at its own relaxed structure and not DFT's", "program": "UPET 0.3.1; MACE 0.3.16; ASE 3.30", "values": {"formation energy": -0.464}, "vCPU_hours": 0.35, "longest_run": "The learned potentials MACE-MPA-0, PET-MAD, PET-OMat and PET-OMATPES, relaxation in each (16 atoms): 37 s on 4 vCPUs (AMD EPYC)", "time_is_shared_with": ["PET-OMATPES", "MACE-MPA-0"]}, {"method": "PET-OMATPES (a learned potential that was trained on r²SCAN), at its own relaxed structure and not DFT's", "program": "UPET 0.3.1; MACE 0.3.16; ASE 3.30", "values": {"formation energy": -0.517}, "vCPU_hours": 0.35, "longest_run": "The learned potentials MACE-MPA-0, PET-MAD, PET-OMat and PET-OMATPES, relaxation in each (16 atoms): 37 s on 4 vCPUs (AMD EPYC)", "time_is_shared_with": ["PET-OMat", "MACE-MPA-0"]}], "the local density approximation": [{"method": "LDA", "program": "our DFT code", "notes": ["Its PAW files were made for PBE, and in tests two programs' LDA formation energies typically differed by 0.01 eV per atom, and by 0.02 in oxides."], "values": {"formation energy": -0.475}, "volume_above_measured_percent": -3.2, "magnetic_order": "none", "vCPU_hours": 0.59, "longest_run": "Our DFT code, LDA single point (8 atoms, 1,728 k-points, spin-polarised): 92 s on 4 vCPUs (Intel Xeon)"}], "GGAs": [{"method": "AM05", "program": "VASP 6.6.1", "values": {"formation energy": -0.471}, "volume_above_measured_percent": -1.9, "magnetic_order": "none"}, {"method": "BLYP", "program": "our DFT code", "values": {"formation energy": -0.452}, "volume_above_measured_percent": 8.5, "magnetic_order": "antiferromagnetic", "vCPU_hours": 0.42, "longest_run": "Our DFT code, BLYP single point (8 atoms, 300 k-points, spin-polarised, light settings): 43 s on 4 vCPUs (Intel Xeon)"}, {"method": "PBE", "program": "VASP 6.6.1", "values": {"formation energy": -0.463}, "volume_above_measured_percent": 2.6, "magnetic_order": "antiferromagnetic"}, {"method": "PBE", "program": "our DFT code", "values": {"formation energy": -0.463}, "volume_above_measured_percent": 2.7, "magnetic_order": "antiferromagnetic", "vCPU_hours": 0.38, "longest_run": "Our DFT code, PBE single point (8 atoms, 300 k-points, spin-polarised, light settings): 57 s on 4 vCPUs (Intel Xeon)"}, {"method": "PBEsol", "program": "our DFT code", "values": {"formation energy": -0.474}, "volume_above_measured_percent": -1.1, "magnetic_order": "antiferromagnetic", "vCPU_hours": 0.46, "longest_run": "Our DFT code, PBEsol single point (8 atoms, 300 k-points, spin-polarised, light settings): 30 s on 4 vCPUs (Intel Xeon)"}, {"method": "PBEsol", "program": "VASP 6.6.1", "values": {"formation energy": -0.474}, "volume_above_measured_percent": -1.2, "magnetic_order": "ferromagnetic, undecided"}, {"method": "revPBE", "program": "our DFT code", "values": {"formation energy": -0.464}, "volume_above_measured_percent": 4.1, "magnetic_order": "antiferromagnetic", "vCPU_hours": 0.69, "longest_run": "Our DFT code, revPBE single point (8 atoms, 1,728 k-points, spin-polarised): 54 s on 16 vCPUs (Intel Xeon)"}, {"method": "RPBE", "program": "our DFT code", "values": {"formation energy": -0.464}, "volume_above_measured_percent": 4.7, "magnetic_order": "antiferromagnetic", "vCPU_hours": 0.44, "longest_run": "Our DFT code, RPBE single point (8 atoms, 300 k-points, spin-polarised, light settings): 35 s on 4 vCPUs (Intel Xeon)"}], "GGAs with dispersion forces": [{"method": "BEEF-vdW", "program": "VASP 6.6.1", "values": {"formation energy": -0.427}, "volume_above_measured_percent": 4.5, "magnetic_order": "antiferromagnetic", "notes_on_the_results": {"notes": ["Its formation energy is from bcc V (space group Im-3m) and fcc Pt (space group Fm-3m, ferromagnetic in BEEF-vdW, unlike the real metal)."]}}, {"method": "optB88-vdW", "program": "VASP 6.6.1", "values": {"formation energy": -0.462}, "volume_above_measured_percent": 3.1, "magnetic_order": "antiferromagnetic"}, {"method": "PBE+D3", "program": "our DFT code", "values": {"formation energy": -0.464}, "volume_above_measured_percent": -0.6, "magnetic_order": "antiferromagnetic", "vCPU_hours": 0.57, "longest_run": "Our DFT code, PBE+D3 single point (8 atoms, 1,728 k-points, spin-polarised): 46 s on 16 vCPUs (Intel Xeon)"}, {"method": "revPBE+D3", "program": "our DFT code", "values": {"formation energy": -0.466}, "volume_above_measured_percent": -2.3, "magnetic_order": "antiferromagnetic", "vCPU_hours": 0.75, "longest_run": "Our DFT code, revPBE+D3 relaxation (8 atoms, 1,728 k-points, spin-polarised, 4 steps): 85 s on 16 vCPUs (Intel Xeon)"}, {"method": "rVV10", "program": "VASP 6.6.1", "values": {"formation energy": -0.422}, "volume_above_measured_percent": 5.9, "magnetic_order": "antiferromagnetic"}, {"method": "vdW-DF2", "program": "VASP 6.6.1", "values": {"formation energy": -0.405}, "volume_above_measured_percent": 12.8, "magnetic_order": "antiferromagnetic"}, {"method": "BEEF-vdW, with its ensemble's spread", "program": "VASP 6.6.1", "relaxed_again_from": "r²SCAN", "magnetic_order_of_its_ground_state": "antiferromagnetic", "uncertainty_of_the_calculation": {"formation energy": 0.12}, "values": {"formation energy": -0.427}}], "meta-GGAs": [{"method": "LAK", "program": "VASP 6.6.1", "values": {"formation energy": -0.459}, "volume_above_measured_percent": 5.2, "magnetic_order": "antiferromagnetic", "notes_on_the_results": {"notes": ["Its formation energy is from bcc V (space group Im-3m, antiferromagnetic in LAK, unlike the real metal) and fcc Pt (space group Fm-3m, ferromagnetic in LAK, unlike the real metal)."]}}, {"method": "MS2", "program": "VASP 6.6.1", "notes": ["In our tests on magnetic metals, MS2's runs in VASP on one structure settled in states up to 0.17 eV per atom apart."], "values": {"formation energy": -0.512}, "volume_above_measured_percent": -1.0, "magnetic_order": "ferromagnetic, undecided"}, {"method": "revTPSS", "program": "VASP 6.6.1", "notes": ["In our tests this functional took one or more elements, which it isn't run on, to energies that seem too low by over 0.1 eV per atom. A compound could do the same."], "values": {"formation energy": -0.47}, "volume_above_measured_percent": -1.0, "magnetic_order": "antiferromagnetic"}, {"method": "r²SCAN", "program": "our DFT code", "values": {"formation energy": -0.519, "cohesive energy": 5.95}, "volume_above_measured_percent": 1.1, "magnetic_order": "antiferromagnetic", "vCPU_hours": 1.8, "longest_run": "Our DFT code, r²SCAN relaxation (8 atoms, 810 k-points, spin-polarised, 4 steps): 2.2 min on 16 vCPUs (AMD EPYC)"}, {"method": "r²SCAN", "program": "VASP 6.6.1", "values": {"formation energy": -0.522, "cohesive energy": 5.92}, "volume_above_measured_percent": 1.1, "magnetic_order": "antiferromagnetic"}, {"method": "r²SCAN+D3", "program": "our DFT code", "values": {"formation energy": -0.519}, "volume_above_measured_percent": -0.4, "magnetic_order": "antiferromagnetic", "vCPU_hours": 1.5, "longest_run": "Our DFT code, r²SCAN+D3 relaxation (8 atoms, 810 k-points, spin-polarised, 4 steps): 1.8 min on 16 vCPUs (AMD EPYC)"}, {"method": "r²SCAN+D4", "program": "our DFT code", "values": {"formation energy": -0.521}, "volume_above_measured_percent": 0.3, "magnetic_order": "antiferromagnetic", "vCPU_hours": 2.0, "longest_run": "Our DFT code, r²SCAN+D4 single point with band energies (8 atoms, 1,728 k-points, bands at 296 k-points, spin-polarised): 2.9 min on 16 vCPUs (Intel Xeon)"}, {"method": "r²SCAN+rVV10", "program": "our DFT code", "values": {"formation energy": -0.517, "cohesive energy": 6.34}, "volume_above_measured_percent": 0.0, "magnetic_order": "antiferromagnetic", "vCPU_hours": 2.2, "longest_run": "Our DFT code, r²SCAN+rVV10 relaxation (8 atoms, 810 k-points, spin-polarised, 4 steps): 2.4 min on 16 vCPUs (AMD EPYC)"}, {"method": "SCAN", "program": "VASP 6.6.1", "values": {"formation energy": -0.606}, "volume_above_measured_percent": -1.3, "magnetic_order": "antiferromagnetic", "notes_on_the_results": {"notes": ["Its formation energy is from bcc V (space group Im-3m, ferromagnetic in SCAN, unlike the real metal) and fcc Pt (space group Fm-3m, ferromagnetic in SCAN, unlike the real metal)."]}}, {"method": "r²SCAN+rVV10, corrected for spin–orbit coupling", "program": "our DFT code", "structure_from": "r²SCAN+rVV10", "spin_orbit_shift_from": {"formation energy": "r²SCAN+rVV10+SOC in our DFT code", "cohesive energy": "r²SCAN+rVV10+SOC in our DFT code"}, "values": {"formation energy": -0.503, "cohesive energy": 5.92}, "vCPU_hours": 0.4, "longest_run": "Our DFT code, r²SCAN+rVV10+SOC single point with density of states (8 atoms, 180 k-points, 1,440-point k-mesh for the density of states): 90 s on 16 vCPUs (AMD EPYC)"}, {"method": "r²SCAN, corrected for spin–orbit coupling", "program": "our DFT code", "structure_from": "r²SCAN", "spin_orbit_shift_from": {"formation energy": "r²SCAN+SOC in our DFT code", "cohesive energy": "r²SCAN+SOC in our DFT code"}, "values": {"formation energy": -0.504, "cohesive energy": 5.52}, "vCPU_hours": 0.48, "longest_run": "Our DFT code, r²SCAN+SOC single point with density of states (8 atoms, 180 k-points, 1,440-point k-mesh for the density of states): 1.8 min on 16 vCPUs (AMD EPYC)"}], "hybrid functionals": [{"method": "HSE06", "program": "our DFT code", "values": {"formation energy": -0.581}, "volume_above_measured_percent": 2.0, "magnetic_order": "ferromagnetic", "vCPU_hours": 22, "longest_run": "Our DFT code, HSE06 relaxation (8 atoms, 216 k-points, spin-polarised, 5 steps): 39 min on 16 vCPUs (Intel Xeon)", "notes_on_the_results": {"notes": ["Its formation energy is from bcc V (space group Im-3m, ferromagnetic in the lowest state that our search found in HSE06, unlike the real metal; the moments lower it by about 35 meV per atom) and fcc Pt (space group Fm-3m, ferromagnetic in the lowest state that our search found in HSE06, unlike the real metal; the moments lower it by about 40 meV per atom)."]}}, {"method": "HSE06+D3", "program": "our DFT code", "values": {"formation energy": -0.572}, "volume_above_measured_percent": -2.8, "magnetic_order": "ferromagnetic, undecided", "vCPU_hours": 15, "longest_run": "Our DFT code, HSE06+D3 single point (8 atoms, 216 k-points, spin-polarised): 18 min on 16 vCPUs (Intel Xeon)", "notes_on_the_results": {"notes": ["Its formation energy is from bcc V (space group Im-3m, ferromagnetic in the lowest state that our search found in HSE06+D3, unlike the real metal; the moments lower it by about 35 meV per atom) and fcc Pt (space group Fm-3m, ferromagnetic in the lowest state that our search found in HSE06+D3, unlike the real metal; the moments lower it by about 40 meV per atom)."]}}, {"method": "HSEsol", "program": "our DFT code", "values": {"formation energy": -0.567}, "volume_above_measured_percent": -1.0, "magnetic_order": "ferromagnetic", "vCPU_hours": 14, "longest_run": "Our DFT code, HSEsol relaxation (8 atoms, 216 k-points, spin-polarised, 5 steps): 12 min on 16 vCPUs (AMD EPYC)", "notes_on_the_results": {"notes": ["Its formation energy is from bcc V (space group Im-3m, ferromagnetic in the lowest state that our search found in HSEsol, unlike the real metal) and fcc Pt (space group Fm-3m, ferromagnetic in the lowest state that our search found in HSEsol, unlike the real metal)."]}}, {"method": "PBE0", "program": "our DFT code", "values": {"formation energy": -0.593}, "volume_above_measured_percent": 1.9, "magnetic_order": "ferromagnetic", "vCPU_hours": 16, "longest_run": "Our DFT code, PBE0 single point (8 atoms, 216 k-points, spin-polarised): 13 min on 16 vCPUs (AMD EPYC)", "notes_on_the_results": {"notes": ["Its formation energy is from bcc V (space group Im-3m, ferromagnetic in the lowest state that our search found in PBE0, unlike the real metal) and fcc Pt (space group Fm-3m, ferromagnetic in the lowest state that our search found in PBE0, unlike the real metal)."]}}, {"method": "r²SCAN0", "program": "our DFT code", "values": {"formation energy": -0.684}, "volume_above_measured_percent": 1.8, "magnetic_order": "ferromagnetic, undecided", "vCPU_hours": 28, "longest_run": "Our DFT code, r²SCAN0 relaxation (4 atoms, 432 k-points, spin-polarised, 5 steps): 42 min on 16 vCPUs (Intel Xeon)", "notes_on_the_results": {"notes": ["Its formation energy is from bcc V (space group Im-3m, ferromagnetic in the lowest state that our search found in r²SCAN0, unlike the real metal) and fcc Pt (space group Fm-3m, ferromagnetic in the lowest state that our search found in r²SCAN0, unlike the real metal)."]}}, {"method": "HSE06, corrected for spin–orbit coupling", "program": "our DFT code", "structure_from": "HSE06", "spin_orbit_shift_from": {"formation energy": "r²SCAN+SOC in our DFT code"}, "values": {"formation energy": -0.567}, "vCPU_hours": 0.26, "longest_run": "Our DFT code, r²SCAN+SOC single point with density of states (4 atoms, 15×15×15 k-mesh): 59 s on 16 vCPUs (AMD EPYC)", "notes_on_the_results": {"notes": ["Its formation energy is from bcc V (space group Im-3m, ferromagnetic in the lowest state that our search found in HSE06, unlike the real metal; the moments lower it by about 35 meV per atom) and fcc Pt (space group Fm-3m, ferromagnetic in the lowest state that our search found in HSE06, unlike the real metal; the moments lower it by about 40 meV per atom)."]}}], "the RPA": [{"method": "RPA", "program": "VASP 6.6.1", "structure_from": "r²SCAN", "magnetic_order_of_its_ground_state": "antiferromagnetic", "uncertainty_of_the_calculation": {"formation energy": 0.04}, "notes": ["In our two tests on magnetic alloys the RPA was no surer than r²SCAN.", "The RPA's orbitals, r²SCAN's and not PBEsol's, were chosen here partly because they matched measured energies and volumes slightly better, in tests that may have included this crystal."], "values": {"formation energy": -0.5}}]}, "without_a_value": [{"methods": ["rev-vdW-DF2 in VASP", "optB86b-vdW in VASP", "vdW-DF-cx in VASP", "vdW-DF3-opt2 in VASP", "r²SCAN in ABINIT"], "why": "It gave no result. The electrons settled in another state when the bands were calculated."}, {"methods": ["PBE+U in our DFT code"], "why": "Our set-up doesn't run it: PBE+U's Hubbard U and elements' energies were fitted to oxides, and don't hold in an alloy."}, {"methods": ["r²SCAN-L in VASP"], "why": "It gave no result. The electrons did not reach self-consistency."}, {"methods": ["AFQMC on cohesion, on r²SCAN in our DFT code"], "why": "Our set-up doesn't run it: As it's set up here, AFQMC walks closed shells at one k-point, so it takes only an insulator without moments, and this crystal isn't one."}, {"methods": ["diffusion Monte Carlo on cohesion, on r²SCAN in our DFT code"], "why": "Our set-up doesn't run it: As it's set up here, diffusion Monte Carlo takes only an insulator without moments, and this crystal isn't one."}]}